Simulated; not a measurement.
{"formula": "NaYbMo2O8", "space_group": "I-4", "property": "Bader charges", "method": {"name": "r²SCAN, with Bader's analysis of the density", "program": "our DFT code", "known_error": "In our tests on over 100 crystals, our DFT code's and VASP's mean charges of an element differed by 0.01 e in the median, and by about 0.3 e at most, in perchlorates, where our DFT code's match a calculation with all the electrons."}, "notes": ["A Bader charge is not an oxidation state: in a salt it's usually smaller, and in an alloy it also counts how the atoms share the space.", "Our own script averages the atoms' charges, and gives any maximum of the density on a bond between two like atoms of a non-metal or metalloid to those atoms.", "The values leave out spin–orbit coupling.", "The remaining notes are on the crystal's structure and ground state.", "r²SCAN binds trivalent Yb too weakly, by about 0.6 eV for each Yb atom beyond its usual error, and divalent YbCl₂ by 0.4, in our tests against measurement. It also puts Yb's filled 4f levels too high, which narrows the gap of a compound of divalent Yb or closes it.", "Beside the open 4f shell of trivalent Ce, Eu or Yb, the gap in r²SCAN usually opens at the 4f levels, and was 4 to 8 times too narrow in our tests on five oxides.", "r²SCAN can choose the wrong magnetic order, or give one to a crystal that really has none."], "caution": "The crystal's structure or ground state is in some doubt; see the notes after the results.", "structure": {"cell": {"a": 5.146, "c": 11.139}, "sites": [["Na", "2a", 0, 0, 0], ["Yb", "2c", 0, 0.5, 0.25], ["Mo", "2b", 0, 0, 0.5], ["Mo", "2d", 0, 0.5, 0.75], ["O", "8g", 0.1481, 0.2442, 0.41], ["O", "8g", 0.1654, 0.7458, 0.8321]], "relaxed_in": "r²SCAN", "starting_structure": "a guess, made by putting other elements into another crystal's structure, and relaxing or resizing it with learned potentials"}, "values": {"mean_charges_e": {"Na": 0.9, "Yb": 2.27, "Mo": 2.77, "O": -1.09}, "mean_basin_volumes_Å3": {"Na": 7.8, "Yb": 12.0, "Mo": 9.5, "O": 13.6}}, "ground_state": {"method": "r²SCAN", "program": "our DFT code", "energy_above_hull_meV_per_atom": 0, "magnetic_order": "ferromagnetic", "kind_of_order_is_decided_in_this_method": false}, "notes_on_the_results": {"notes": ["The remaining notes are on the crystal's structure and ground state.", "The magnetic order is undecided, since the lowest states are too close to rank with confidence."]}, "run_times": {"this_property": ["Our DFT code, r²SCAN single point with Bader charges (12 atoms, 256 k-points, spin-polarised): 5.4 min on 4 vCPUs (Intel Xeon)."]}}